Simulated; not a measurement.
{"material": "amorphous Si₆₇C₃₃ at 2.352 g/cm³", "family": "covalent amorphous films", "design": {"base": "Si", "second": "C", "second_percent": 33, "third": null, "third_percent": 0, "fourth": null, "fourth_percent": 0, "packing": 95}, "nominal_atomic_percent": {"C": 33.0, "Si": 67.0}, "method": "One cell of this glass, which learned potentials quenched from the melt and DFT then relaxed. One cell's values scatter about the glass's. Springs hindered gas molecules from forming while it was hot, and where there is Si they also hinder any O from bonding to C or H. The density is an input. So fast a quench leaves far more dangling bonds than a real film has, and the composition may really crystallise or unmix. VASP then calculated the cells in r²SCAN+rVV10 at one k-point, without spin. A cell counts as relaxed if no force is over 0.15 eV/Å. A learned potential proposes how the ions follow a strain or a field, and directions in which it slides are pinned. That can leave one cell's modulus a fifth too high. The moduli are Voigt's averages, an upper bound. Neighbours are counted within 0.4 Å of the sum of their covalent radii but not across four-membered rings, and their means are over the atoms other than hydrogen. The mean bond length averages each kind of bond's median, and leaves out bonds to hydrogen. The formation energy is from the elements' crystals and molecules, whose runs had their own cutoff and k-meshes, with no correction. The electrons' responses are plain r²SCAN's. The spectrum is of independent electrons on a finer mesh, with the empty bands raised by HSE06's shift. The index is at 633 nm, from ε∞ in a finite field, with that spectrum's dispersion. A defect's absorption can pull a cell's index below √ε∞.", "check_against_measurements": {"summary": "Against measurements on deposited films, at their measured densities, this method's mean error, and its root-mean-square error in a change, were: Young's modulus 15% high and 31% (9 cases, and 4 with no value); index 31% high and 76% (10 cases, and 7 with no value); dielectric constant κ 4% low and 23% (13 cases, and 1 with no value). Over amorphous materials of all sorts, they were 1% high and 2% for 50 bond lengths, and 1% high and 13% for 53 coordination numbers. The index did no better than predicting no change. No formation energy or thermal conductivity was compared.", "properties": {"Young's modulus": {"bar": "missed, with an error in a change of 31%, against a bar of 22% and 143% for predicting no change", "least_change_taken_as_resolved": "37%"}, "dielectric constant κ": {"bar": "missed, with an error in a change of 23%, against a bar of 15% and 40% for predicting no change", "least_change_taken_as_resolved": "27%"}, "mean bond length": {"bar": "missed, with an error in a change of 2.7% among films, against a bar of 2% and 22% for predicting no change", "least_change_taken_as_resolved": "4%"}, "mean coordination number": {"bar": "missed, with an error in a change of 13% (15% among films), against a bar of 10% and 69% for predicting no change", "least_change_taken_as_resolved": "17%"}}, "failed": {"refractive index": "an error in a change of 76%, against a bar of 3.5% and 18% for predicting no change"}}, "atoms_in_the_cell": {"C": 33, "Si": 67}, "density_g_per_cm3": 2.352, "youngs_modulus_gpa": 148.731, "mean_coordination": 3.8, "mean_bond_length_angstrom": 2.079, "formation_energy_ev_per_atom": 0.295, "pressure_gpa": -7.157, "bulk_modulus_gpa": 72.599, "shear_modulus_gpa": 64.188, "failures": [], "structure_from_the_learned_potential": {"cubic_cell_side_angstrom": 11.716, "positions_angstrom": {"C": [[10.36, 5.854, 6.741], [10.027, 10.991, 9.91], [0.68, 8.069, 5.267], [5.04, 8.55, 1.596], [5.528, 0.113, 7.653], [6.814, 1.012, 2.019], [6.559, 1.086, 10.563], [7.591, 7.145, 7.397], [7.718, 9.781, 6.161], [7.842, 4.059, 7.372], [7.472, 10.035, 9.037], [8.171, 4.967, 4.515], [7.561, 10.286, 0.284], [8.851, 5.369, 9.499], [8.249, 0.885, 7.736], [5.281, 5.226, 6.307], [10.187, 8.724, 7.731], [4.888, 10.513, 3.625], [10.302, 2.488, 8.789], [7.329, 5.786, 0.309], [5.24, 8.185, 7.512], [6.208, 7.534, 4.534], [7.613, 9.9, 3.205], [4.436, 11.529, 0.596], [9.585, 7.93, 4.601], [11.21, 5.292, 4.001], [6.458, 7.83, 10.518], [9.529, 8.139, 10.69], [7.159, 0.771, 4.936], [5.703, 5.306, 9.359], [11.362, 11.689, 7.569], [9.981, 11.345, 4.528], [9.893, 2.708, 5.648]], "Si": [[4.426, 1.211, 6.444], [9.819, 0.611, 8.723], [8.672, 9.923, 10.471], [5.9, 9.011, 9.162], [11.54, 11.605, 5.636], [0.065, 2.289, 5.693], [8.972, 1.263, 4.62], [3.699, 10.69, 5.164], [6.567, 11.492, 3.454], [1.685, 2.421, 1.145], [6.843, 4.223, 5.778], [4.235, 6.764, 1.138], [0.188, 4.302, 0.271], [9.914, 4.679, 5.252], [2.289, 4.334, 2.668], [6.593, 8.666, 0.489], [5.814, 6.408, 7.769], [0.588, 0.271, 1.36], [8.565, 4.004, 2.828], [1.27, 0.971, 10.739], [6.396, 0.078, 0.414], [4.721, 6.291, 4.812], [0.294, 1.696, 8.171], [7.315, 4.281, 9.181], [7.156, 11.543, 6.525], [0.401, 7.952, 1.766], [3.992, 1.682, 1.003], [5.941, 2.21, 4.902], [6.935, 0.226, 8.919], [9.005, 2.598, 7.35], [4.532, 5.029, 2.793], [3.928, 3.928, 6.998], [8.229, 6.766, 10.59], [1.777, 6.102, 1.121], [7.994, 6.812, 4.014], [10.969, 7.891, 9.329], [10.665, 4.726, 2.283], [9.946, 8.137, 0.837], [7.25, 4.061, 0.963], [2.364, 7.355, 5.923], [8.363, 8.991, 7.733], [0.997, 4.301, 4.663], [4.294, 10.68, 8.652], [4.842, 2.075, 10.506], [5.633, 2.551, 2.471], [11.624, 5.625, 8.168], [11.322, 7.255, 3.87], [3.498, 0.105, 10.592], [8.748, 5.752, 7.651], [10.21, 0.027, 2.551], [11.057, 10.183, 8.63], [3.667, 9.072, 6.966], [1.32, 9.95, 4.724], [4.017, 10.182, 1.894], [6.598, 8.254, 6.201], [8.838, 9.732, 4.633], [10.643, 7.706, 6.229], [5.934, 8.918, 3.292], [4.375, 3.983, 9.248], [5.734, 6.229, 11.041], [10.473, 4.194, 9.714], [8.741, 10.064, 1.715], [7.422, 2.687, 10.85], [1.878, 5.188, 6.725], [1.602, 10.024, 2.315], [7.972, 7.033, 1.601], [8.581, 1.713, 2.329]]}}, "structure_relaxed_by_dft": {"cubic_cell_side_angstrom": 11.716, "positions_angstrom": {"C": [[10.368, 5.856, 6.719], [10.102, 11.042, 9.932], [0.698, 8.077, 5.248], [5.064, 8.521, 1.6], [5.496, 0.104, 7.662], [6.765, 1.048, 2.022], [6.502, 1.123, 10.555], [7.599, 7.143, 7.426], [7.719, 9.776, 6.158], [7.839, 4.077, 7.379], [7.518, 10.069, 9.039], [8.139, 4.974, 4.515], [7.569, 10.313, 0.282], [8.885, 5.368, 9.501], [8.246, 0.89, 7.727], [5.282, 5.227, 6.33], [10.185, 8.729, 7.713], [4.881, 10.517, 3.616], [10.298, 2.498, 8.763], [7.424, 5.835, 0.29], [5.275, 8.184, 7.523], [6.224, 7.536, 4.537], [7.601, 9.919, 3.207], [4.385, 11.506, 0.578], [9.594, 7.95, 4.573], [11.187, 5.297, 3.957], [6.504, 7.85, 10.515], [9.57, 8.175, 10.684], [7.14, 0.768, 4.96], [5.703, 5.291, 9.393], [11.33, 11.682, 7.535], [9.963, 11.374, 4.52], [9.884, 2.728, 5.623]], "Si": [[4.359, 1.202, 6.466], [9.815, 0.617, 8.688], [8.707, 9.959, 10.486], [5.95, 9.024, 9.168], [11.524, 11.603, 5.617], [0.064, 2.295, 5.672], [8.931, 1.289, 4.623], [3.714, 10.686, 5.175], [6.554, 11.498, 3.463], [1.696, 2.481, 1.333], [6.825, 4.218, 5.796], [4.29, 6.705, 1.135], [0.274, 4.285, 0.237], [9.899, 4.685, 5.24], [2.345, 4.317, 2.777], [6.633, 8.669, 0.488], [5.835, 6.395, 7.792], [0.578, 0.35, 1.42], [8.499, 4.001, 2.852], [0.948, 0.51, 10.637], [6.355, 0.092, 0.402], [4.758, 6.282, 4.819], [0.269, 1.689, 8.129], [7.316, 4.274, 9.204], [7.135, 11.522, 6.531], [0.442, 7.971, 1.742], [3.946, 1.688, 0.942], [5.903, 2.192, 4.954], [6.92, 0.252, 8.917], [8.993, 2.616, 7.34], [4.626, 4.964, 2.8], [3.927, 3.937, 7.066], [8.275, 6.806, 10.552], [1.816, 6.072, 1.181], [7.996, 6.828, 4.01], [11.018, 7.927, 9.308], [10.628, 4.637, 2.264], [9.982, 8.179, 0.838], [7.355, 4.097, 0.839], [2.392, 7.349, 5.887], [8.374, 9.004, 7.728], [0.988, 4.346, 4.697], [4.284, 10.647, 8.671], [4.749, 2.052, 10.457], [5.489, 2.461, 2.564], [11.65, 5.608, 8.139], [11.325, 7.279, 3.846], [3.378, 0.051, 10.573], [8.767, 5.759, 7.658], [10.186, 0.063, 2.562], [11.097, 10.162, 8.609], [3.717, 9.061, 6.948], [1.319, 9.959, 4.73], [4.018, 10.17, 1.886], [6.62, 8.242, 6.209], [8.831, 9.746, 4.633], [10.633, 7.714, 6.217], [5.941, 8.922, 3.299], [4.211, 4.061, 9.368], [5.774, 6.246, 11.025], [10.497, 4.198, 9.702], [8.735, 10.098, 1.726], [7.601, 2.619, 10.824], [1.896, 5.206, 6.732], [1.615, 10.031, 2.305], [8.036, 7.048, 1.608], [8.546, 1.734, 2.319]]}}, "run_times": ["melt and quenches on learned NEPs in LAMMPS, and an anneal on PET-MAD-S 1.6, 6 runs (100 atoms): 2,141 to 3,274 s each on 4 vCPUs (AMD EPYC, Intel Xeon).", "r²SCAN+rVV10 relaxation in VASP, 6 runs (100 atoms): 414 to 1,191 s each on 16 vCPUs (AMD EPYC, Intel Xeon).", "r²SCAN response to a field in VASP, 2 runs (100 atoms): 1,228 to 1,885 s each on 16 vCPUs (AMD EPYC).", "r²SCAN+rVV10 force constants in VASP, 2 runs (100 atoms): 421 to 854 s each on 16 vCPUs (AMD EPYC).", "r²SCAN+rVV10 elastic constants in VASP, 6 runs (100 atoms): 749 to 1,511 s each on 16 vCPUs (AMD EPYC).", "HSE06 levels in VASP, 4 runs (100 atoms): 91 to 454 s each on 16 vCPUs (AMD EPYC).", "r²SCAN optical spectrum in VASP, 4 runs (100 atoms): 462 to 903 s each on 16 vCPUs (AMD EPYC, Intel Xeon).", "r²SCAN response to a field in VASP, with no result, 2 runs: 62 to 4,190 s each on 16 vCPUs (AMD EPYC)."]}